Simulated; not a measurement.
{"formula": "La2In", "space_group": "P-6m2", "property": "surface energy and work function", "of": {"face": "(0 0 0 1)", "terminations": ["LaIn, with La at 1.61 Å beneath it as cut", "La, with LaIn at 1.93 Å beneath it as cut"]}, "method": {"name": "r²SCAN on a slab", "program": "dft", "known_error": "In our r²SCAN tests on four faces of Fe and Ni, work functions were 0.25 to 1.0 eV too low, and Fe's mean surface energy matched measurement; other magnets' are untested."}, "notes": ["The slab was started in the crystal's magnetic order, and no other was tried at the face.", "The surface stress is rough: in our test on one face of a metal, it went from 0.8 to 1.9 N/m with the mesh and the thickness.", "The moments are sizes, for each element's outermost atoms, however deep those lie. Each is within a sphere whose radius is about 0.4 of its atom's shortest bond, so a change in that bond at the face changes the value by that alone.", "The cut breaks 17.7 La–In (3.54 to 3.67 Å) and 14.2 La–La (3.23 to 3.67 Å) bonds per nm², for the two new faces together.", "The slab's two sides differ, so its energy and stress are their means, and any pair of numbers is in the order of the terminations.", "The slab is bare and stoichiometric. A learned potential (PET-OMat) chose its cut and starting positions, from which r²SCAN relaxed it, with its middle held. A reconstruction may have been missed, and no other thickness was tried."], "caution": "Some of these results are doubtful; see the notes after them.", "structure": {"cell": {"a": 5.706, "c": 7.082}, "sites": [["La", "1a", 0, 0, 0], ["La", "1d", "1/3", "2/3", 0.5], ["La", "2i", "2/3", "1/3", 0.2278], ["In", "1b", 0, 0, 0.5], ["In", "1c", "1/3", "2/3", 0]], "relaxed_in": "r²SCAN", "starting_structure": "a calculated one from the Materials Project", "slab": {"atoms": 12, "thickness_A": 14.2, "surface_cell": {"a": 5.71, "b": 5.71, "gamma": 120.0}}}, "values": {"mean_surface_energy_J_per_m2": 0.83, "work_function_eV": [3.38, 2.24], "mean_tensile_surface_stress_averaged_over_directions_N_per_m": 1.4, "outer_atoms_move_out_from_slab_middle_A": [{"La": -0.23, "In": -0.23}, {"La": -0.09}], "moment_within_spheres_of_topmost_atoms_μB": [{"La": 0.01}, {"La": 0.25}], "their_moment_within_spheres_in_the_crystal_μB": [{"La": 0.22}, {"La": 0.34}]}, "ground_state": {"method": "r²SCAN", "program": "dft", "energy_above_hull_meV_per_atom": 7, "magnetic_order": "antiferromagnetic"}, "notes_on_the_results": {"notes": ["Those differ slightly, which adds to the error of any difference between the runs, and can by itself fail a check.", "Another cut of this face gives 0.87 J/m², as the mean of its two sides.", "The remaining notes are on the crystal's structure and ground state.", "The crystal's relaxation began in space group P6_3/mmc with 6 atoms in the primitive cell, and didn't keep that symmetry.", "DFT often gives a metal weak moments that the real one lacks, so this one's may not be real."]}, "run_times": {"this_property": ["The learned potential PET-OMat, first guess at the structure, which DFT may not use (12 atoms): 9 s on 4 vCPUs (AMD EPYC).", "The learned potential PET-OMat, screening and relaxations of candidate slabs, 3 runs (at most 96 atoms): from 68 s (1 face) to 7.1 min (13 faces) on 16 vCPUs (AMD EPYC), summing to 10 min.", "r²SCAN relaxation in a fixed cell, 5 runs (spin-polarised, cell with vacuum): from 54 s (12 atoms, 49 k-points, 5 steps) to 9.8 min (36 atoms, 21 k-points, 6 steps) on 16 vCPUs (AMD EPYC), summing to 20 min.", "r²SCAN single point, 9 runs (spin-polarised): from 27 s (12 atoms, 500 k-points) to 9.2 min (36 atoms, 40 k-points, cell with vacuum) on 16 vCPUs (AMD EPYC), summing to 30 min.", "r²SCAN relaxation in a fixed cell, with its SCF unconverged (24 atoms, 28 k-points, spin-polarised, cell with vacuum): 22 min on 16 vCPUs (AMD EPYC).", "r²SCAN relaxation in a fixed cell (24 atoms, 28 k-points, spin-polarised, cell with vacuum, 8 steps): 90 min on 32 vCPUs (AMD EPYC).", "Together these used 70 vCPU-hours.", "These runs were for 5 cuts of its faces together."]}}